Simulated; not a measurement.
{"formula": "CuInAl4S8", "space_group": "R3m", "property": "phonon spectrum", "method": {"name": "harmonic phonons by finite displacements in r²SCAN", "program": "The DFT code for the forces and phonopy 4.13 for the interpolation, with our own scripts for the force constants and sums", "known_error": "In our tests of r²SCAN on insulators without moments, the highest optical frequency at Γ, without any longitudinal shift, was typically 1.3% from the measured one (91 crystals) and the entropy at 298 K 1.2% (62), with nine in ten within about 6 and 4%, but one soft polar mode was 30% too low."}, "notes": ["The force constants are from frozen waves at 4 distinct wavevectors, on a superlattice that is at least 14 Å across.", "The LO–TO splitting is from Born charges and ε∞ found by perturbation theory with r²SCAN.", "The optical frequencies at Γ are without the shift of the longitudinal modes.", "The sums over the modes are given whether or not the crystal survives to each temperature, and leave out anharmonicity and thermal expansion.", "An instability between the calculated wavevectors could be missed, as could a weak one to a uniform strain.", "The Debye temperature is that of a Debye spectrum with the same mean frequency, and can lie far from the usual one, which rests on the sound waves.", "The dispersion's lines are in the reciprocal axes of the conventional cell, and run from Γ up to the wave that doubles the primitive cell. A point with * is interpolated, which is least sure for the lowest branches, and can make a real mode imaginary. At ζ = 0 the longitudinal modes have their shift for that direction.", "Wavevectors q are in the reciprocal axes of the conventional cell.", "The remaining notes are on the crystal's structure and ground state.", "r²SCAN puts Cu's and Ag's filled d levels too high, so such a compound's gap is typically 0.6 to 1.1 eV too narrow, and can close."], "structure": {"cell": {"a": 7.128, "c": 17.661}, "sites": [["Cu", "3a", 0, 0, 0], ["In", "3a", 0, 0, 0.3699], ["Al", "3a", 0, 0, 0.7504], ["Al", "9b", 0.1571, 0.8429, 0.21], ["S", "3a", 0, 0, 0.1311], ["S", "3a", 0, 0, 0.6179], ["S", "9b", 0.1605, 0.8395, 0.4658], ["S", "9b", 0.1705, 0.8295, 0.9499]], "relaxed_in": "r²SCAN", "starting_structure": "a calculated one from the Materials Project"}, "values": {"has_imaginary_modes": false, "highest_frequency_cm-1": 464, "optical_frequencies_at_gamma_cm-1": [84, 84, 98, 119, 119, 125, 143, 159, 159, 170, 170, 198, 210, 210, 214, 214, 228, 251, 251, 270, 286, 286, 304, 304, 314, 324, 324, 333, 342, 342, 344, 362, 375, 375, 388, 422, 422, 425, 427], "highest_longitudinal_frequency_at_gamma_cm-1": 459, "frequencies_at_zone_boundary_cm-1": {"q = (1/2, 0, 1/2)": [60, 64, 86, 88, 105, 109, 117, 129, 137, 162, 180, 200, 207, 208, 211, 217, 221, 222, 231, 235, 244, 260, 266, 277, 287, 293, 302, 309, 318, 320, 329, 330, 334, 344, 357, 376, 377, 384, 389, 407, 448, 455], "q = (0, 0, 3/2)": [66, 66, 85, 85, 108, 126, 126, 126, 140, 161, 161, 182, 182, 203, 209, 211, 224, 224, 245, 245, 260, 260, 277, 277, 281, 298, 298, 304, 309, 316, 316, 334, 334, 335, 367, 373, 373, 400, 400, 401, 439, 464], "q = (0, 1/2, 1)": [75, 80, 97, 105, 111, 120, 125, 146, 153, 163, 175, 194, 196, 202, 209, 213, 214, 222, 232, 251, 252, 266, 275, 277, 280, 297, 300, 312, 315, 320, 324, 325, 340, 346, 361, 367, 373, 388, 393, 403, 412, 454]}, "dispersion_cm-1": {"(ζ, 0, 0)": {"ζ = 0": [0, 0, 0, 84, 84, 98, 119, 119, 125, 143, 159, 161, 170, 171, 198, 210, 210, 214, 215, 228, 251, 255, 270, 286, 287, 304, 314, 317, 324, 326, 333, 342, 344, 350, 362, 375, 388, 422, 422, 425, 427, 451], "ζ = 3/4*": [59, 77, 87, 98, 109, 119, 120, 137, 138, 161, 165, 180, 181, 196, 212, 216, 224, 235, 238, 238, 249, 259, 273, 277, 288, 293, 299, 311, 312, 321, 326, 328, 332, 343, 365, 375, 375, 393, 399, 409, 441, 447], "ζ = 3/2": [75, 80, 97, 105, 111, 120, 125, 146, 153, 163, 175, 194, 196, 202, 209, 213, 214, 222, 232, 251, 252, 266, 275, 277, 280, 297, 300, 312, 315, 320, 324, 325, 340, 346, 361, 367, 373, 388, 393, 403, 412, 454]}, "(ζ, ζ, 0)": {"ζ = 0": [0, 0, 0, 84, 84, 98, 119, 119, 125, 143, 159, 161, 170, 171, 198, 210, 210, 214, 215, 228, 251, 255, 270, 286, 287, 304, 314, 317, 324, 326, 333, 342, 344, 350, 362, 375, 388, 422, 422, 425, 427, 451], "ζ = 1/3*": [67, 84, 91, 101, 110, 111, 132, 140, 151, 161, 185, 188, 195, 207, 213, 215, 223, 233, 236, 242, 245, 251, 263, 278, 284, 293, 303, 313, 314, 317, 324, 329, 341, 350, 356, 373, 375, 384, 393, 403, 426, 451], "ζ = 1/2": [75, 80, 97, 105, 111, 120, 125, 146, 153, 163, 175, 194, 196, 202, 209, 213, 214, 222, 232, 251, 252, 266, 275, 277, 280, 297, 300, 312, 315, 320, 324, 325, 340, 346, 361, 367, 373, 388, 393, 403, 412, 454]}, "(0, 0, ζ)": {"ζ = 0": [0, 0, 0, 84, 84, 98, 119, 119, 125, 146, 159, 159, 170, 170, 198, 210, 210, 214, 214, 228, 251, 251, 286, 286, 290, 304, 304, 314, 324, 324, 334, 342, 342, 355, 375, 375, 376, 408, 422, 422, 426, 459], "ζ = 3/4*": [45, 45, 86, 86, 96, 106, 122, 122, 125, 161, 161, 163, 176, 176, 204, 217, 217, 228, 228, 234, 254, 254, 282, 282, 283, 303, 303, 311, 320, 320, 320, 338, 338, 342, 373, 373, 373, 406, 411, 411, 432, 462], "ζ = 3/2": [66, 66, 85, 85, 108, 126, 126, 126, 140, 161, 161, 182, 182, 203, 209, 211, 224, 224, 245, 245, 260, 260, 277, 277, 281, 298, 298, 304, 309, 316, 316, 334, 334, 335, 367, 373, 373, 400, 400, 401, 439, 464]}}, "density_of_states": {"bin_width_cm-1": 25, "percent_of_modes": [0, 1, 3, 6, 7, 5, 5, 6, 9, 8, 5, 8, 10, 9, 5, 6, 4, 2, 2]}, "mean_frequency_cm-1": 252, "mean_frequency_by_element_cm-1": {"Cu": 124, "In": 132, "Al": 279, "S": 270}, "debye_temperature_of_the_mean_frequency_K": 484, "widest_gap_cm-1": 0, "zero_point_energy_meV_per_atom": 46.9, "vibrational_free_energy_meV_per_atom": {"50 K": 47, "100 K": 45, "200 K": 33, "298 K": 12, "600 K": -92, "1000 K": -289}, "vibrational_entropy_J_per_K_mol_atoms": {"50 K": 1.6, "100 K": 6.1, "200 K": 16.4, "298 K": 24.5, "600 K": 40.7, "1000 K": 53.2}, "isochoric_heat_capacity_J_per_K_mol_atoms": {"50 K": 3.6, "100 K": 10.4, "200 K": 18.7, "298 K": 21.7, "600 K": 24.1, "1000 K": 24.6}, "isochoric_specific_heat_at_298_K_J_per_g_K": 0.561, "mean_on_site_force_constant_N_per_m": {"Cu": 68, "In": 167, "Al": 141, "S": 153}, "rms_displacement_along_one_axis_at_298_K_Å": {"Cu": 0.106, "In": 0.09, "Al": 0.088, "S": 0.081}, "rms_displacement_along_one_axis_at_0_K_Å": {"Cu": 0.05, "In": 0.039, "Al": 0.053, "S": 0.048}, "rms_displacement_by_axis_at_298_K_Å": {"Cu": {"c": 0.111, "perpendicular to c": 0.103}, "In": {"c": 0.074, "perpendicular to c": 0.097}, "Al": {"c": 0.092, "perpendicular to c": 0.087}, "S": {"c": 0.082, "perpendicular to c": 0.081}}}, "ground_state": {"method": "r²SCAN", "program": "dft", "energy_above_hull_meV_per_atom": 29, "magnetic_order": "none"}, "notes_on_the_results": {"notes": ["The zone's boundary is listed only where a wave doubles the cell. The softest mode there has 59% of its kinetic energy on In, 23% on S and 12% on Cu, and moves the atoms mostly perpendicular to c. In moves furthest.", "The spectrum has no gap wider than 6 cm⁻¹."]}, "run_times": {"this_property": ["r²SCAN single point (14 atoms, 128 k-points): 21 s on 4 vCPUs (AMD EPYC).", "r²SCAN single point, 83 runs: from 9 s (14 atoms, 128 k-points) to 25 s (28 atoms, 64 k-points) on 16 vCPUs (AMD EPYC), summing to 25 min.", "r²SCAN DFPT permittivity and Born charges with their ground state (14 atoms, 108 k-points, further k-points of its own for the field's response): 26 s on 16 vCPUs (AMD EPYC).", "phonopy, phonon spectrum and thermal properties from given force constants (14 atoms): 7 s on 4 vCPUs (Intel Xeon).", "phonopy, phonon density of states from given force constants (14 atoms): 4 s on 4 vCPUs (Intel Xeon).", "phonopy, phonon dispersion from given force constants (14 atoms): 1 s on 4 vCPUs (Intel Xeon).", "Together these used 6.7 vCPU-hours."]}}